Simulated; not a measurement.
{"material": "amorphous In₆₁Mg₂₀Zn₁₉ oxide", "nominal_atomic_percent": {"In": 26.46, "Mg": 8.68, "O": 56.62, "Zn": 8.24}, "how_its_cells_were_made": "The learned potential PET-MAD-S 1.6 cooled 6 melts of about 98 atoms (starting temperature 3000 to 3300 K) at 67 to 210 K/ps, with its pressure corrected to DFT's, to 45% of their starting temperature, and then to 300 K in a few ps. VASP, in r²SCAN+rVV10 without spin, then relaxed each glass's atoms and volume at 0 K. Springs kept the hot anions from pairing. So fast a quench leaves more disorder than a real glass has, and the composition may really crystallise or unmix.", "cells": 6, "density": {"method": "The volume that VASP's r²SCAN+rVV10 gave after the learned potential's quench.", "known_error": "It was 4% from the measured density (root mean square) in 45 oxide glasses and dense films.", "g_per_cm3": 6.03}, "thermal_conductivity": {"method": "Calculated by the harmonic theory of Allen and Feldman, in r²SCAN+rVV10 without spin, by our plane-wave PAW DFT code. That relaxed each cell's atoms again at its volume, to 0.003 eV/Å, and found its force constants by perturbation theory, at 500 eV and Γ. They were interpolated to 4×4×4 wavevectors, with the long-ranged forces of the Born charges. A mode's diffusivity sums its couplings to the others by the heat flux, and we gave that sum's delta function a Gaussian's standard deviation of 1 to 1.1 meV, which is four spacings of the lower half of the modes. The modes have Bose–Einstein statistics, and the structure is frozen at every temperature. Anharmonicity, the long free paths of sound waves, any electrons' heat and a film's interfaces are left out.", "known_error": "It usually reads low, and it failed its check on films. For about 55 bulk oxide glasses at room temperature, it gave a median 0.8 of the measured value, and 0.65 to 1.1 for eight in ten. About a quarter of those were measured as diffusivities, which we multiplied by our own heat capacities. For 19 oxide and nitride films the median was 0.8 too, but that range was 0.5 to 1.6, and it predicted the changes between one laboratory's films no better than assuming none. In–Zn and In–Ga–Zn oxides read 0.45 to 0.75, and no oxide of Hf or Zr could be checked. Other temperatures are nearly unchecked, and the cold values can be much lower still, as Si₃N₄'s was at 100 K.", "numerical_tests": "In tests on three to fourteen oxide cells each, other k-points, a higher cutoff or HSE06 moved the value at 300 K by under 2%. Twice the atoms moved Al₂O₃'s by 2%, and SiO₂'s by −1 ± 8%. VASP's force constants, with our own sum, agreed within 3% in two cells.", "cautions": ["Some of these results are doubtful; see the notes after them."], "at_300_k_w_per_m_k": 0.763, "its_standard_error_over_the_cells": 0.009, "by_cell_at_300_k_w_per_m_k": {"1": 0.781, "2": 0.777, "3": 0.742, "4": 0.758, "5": 0.785, "6": 0.737}, "thermal_diffusivity_at_300_k_mm2_per_s": 0.301, "by_temperature_w_per_m_k": {"100 K": 0.418, "150 K": 0.555, "200 K": 0.652, "250 K": 0.718, "300 K": 0.763, "400 K": 0.818, "500 K": 0.847, "600 K": 0.864}, "notes_on_the_results": {"cautions": ["In cells 3 and 5, the Bragg reflections are near or over our limit for a glass, so there may be some crystalline order."]}}, "minimum_thermal_conductivity": {"method": "Cahill and Pohl's formula, for comparison, with the speeds of sound from Voigt's averages of VASP's r²SCAN+rVV10 elastic constants. For those a learned potential proposed how the ions follow a strain.", "known_error": "For about 75 oxides and nitrides, the value at 300 K was a median 1.0 times the measured one, and 0.7 to 1.6 for eight in ten. Such cells' Young's moduli average about a fifth under the measured ones, so the speeds are probably a tenth low.", "longitudinal_and_transverse_speeds_km_per_s": [5.21, 2.63], "at_300_k_w_per_m_k": 0.94, "at_high_temperature_w_per_m_k": 1.1}, "thermodynamics": {"method": "Our harmonic sums over the same r²SCAN+rVV10 modes of our DFT code, at constant volume.", "known_error": "They weren't checked against measurements. They leave out anharmonicity, expansion, the glass transition and the configurational entropy.", "heat_capacity_j_per_g_k": {"100 K": 0.184, "150 K": 0.272, "200 K": 0.339, "250 K": 0.387, "300 K": 0.421, "400 K": 0.462, "500 K": 0.484, "600 K": 0.498}, "vibrational_entropy_at_300_k_j_per_k_and_mole_of_atoms": 21.7, "zero_point_energy_mev_per_atom": 61.1}, "vibrations": {"method": "Our sums over the same harmonic r²SCAN+rVV10 modes and Allen–Feldman diffusivities of our DFT code, with the cells pooled. A participation ratio is 1 where all atoms share a mode's energy equally.", "known_error": "They weren't checked against measurements. In four cells of various glasses, VASP's wavenumbers agreed within about 5 cm⁻¹ (root mean square). So small a cell describes the lowest band poorly, and overstates a localised mode's participation ratio.", "columns": ["per cent of the modes", "their mean diffusivity in mm²/s", "per cent of the conductivity at 300 K", "their mean participation ratio at Γ", "per cent of the infrared intensity at Γ, by the Born charges of every cell"], "by_wavenumber_per_cm": {"0 to 50": [1.6, 0.974, 6.4, 0.16, 0.3], "50 to 100": [9.3, 0.46, 17.7, 0.26, 1.5], "100 to 150": [11.8, 0.382, 18.4, 0.3, 2.1], "150 to 200": [9.6, 0.332, 12.6, 0.34, 3.5], "200 to 250": [7.6, 0.243, 7.0, 0.36, 5.3], "250 to 300": [7.7, 0.208, 5.8, 0.32, 9.1], "300 to 350": [8.0, 0.22, 6.0, 0.31, 11.3], "350 to 400": [7.5, 0.239, 5.8, 0.3, 15.0], "400 to 450": [7.5, 0.257, 5.8, 0.3, 18.7], "450 to 500": [7.3, 0.25, 5.1, 0.29, 13.6], "500 to 550": [6.9, 0.237, 4.2, 0.28, 8.3], "550 to 600": [6.2, 0.209, 3.0, 0.23, 5.7], "600 to 650": [5.5, 0.156, 1.8, 0.16, 3.3], "650 to 700": [2.8, 0.086, 0.5, 0.08, 1.8], "700 to 750": [0.7, 0.024, 0.0, 0.03, 0.4], "750 to 800": [0.1, 0.005, 0.0, 0.01, 0.1]}}, "dielectric_response": {"method": "Perturbation theory in r²SCAN+rVV10 by our DFT code, on a shifted 2×2×2 mesh, with the ions' part from the harmonic modes at Γ. One soft mode can dominate that part in a cell, so these are medians over every cell.", "known_error": "These weren't themselves checked against measurements. In 356 oxide cells both constants were a median 2% above those of a method in VASP, whose static constant erred by about 25% against measured oxides. That one was 1.6 to 1.8 times too high for five of nine films with much La or Zr, and only 0.4 to 0.6 of the four highest measured constants, those of Nb₂O₅, SrTa₂O₆, LaLuO₃ and a bismuth borate.", "electronic_dielectric_constant": 4.19, "static_dielectric_constant": 14.6, "mean_born_charges_e": {"In": 3.16, "Mg": 2.03, "O": -2.09, "Zn": 2.1}}, "notes_on_the_results": {"remarks": ["1 of the 6 melts showed Bragg peaks at first, and ended amorphous only when cooled again, faster."]}, "run_times": ["r²SCAN+rVV10 relaxation, perturbation theory with a field and Allen–Feldman sums in our DFT code, 6 runs (97 to 99 atoms): 538 to 640 s each on 16 vCPUs (AMD EPYC)."]}